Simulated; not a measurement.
{"formula": "BaAg2GeSe3S", "space_group": "P1", "property": "Seebeck coefficient against doping and temperature", "of": {"carriers": "holes"}, "method": {"name": "Boltzmann equation at a constant relaxation time, on r²SCAN's bands with spin–orbit coupling and without rVV10", "program": "The DFT code and BoltzTraP2 26.3.1", "known_error": "In our tests on 18 doped crystals with gaps under 1 eV in r²SCAN, it missed 76 measured coefficients by 24 μV/K in the median, and nine in ten by under 100."}, "notes": ["BoltzTraP2 interpolated the bands from 347 k-points that symmetry leaves distinct, and misses further points near the edges by about 1 meV.", "Each mass is that of one parabolic band with as many holes and the same conductivity or Seebeck coefficient. Those are of the holes alone, and count the undoped crystal's own among them.", "The values without an axis are for grains of all orientations side by side. In so low a symmetry the axes are the conductivity's principal ones, which are found anew at each doping and temperature.", "While one sign of carrier conducts, the coefficient depends on how the relaxation time changes with energy, and not on its length. The second set of values has scattering in proportion to the density of states, which in doped crystals missed measurements by more, nearly always falling short, and sometimes had the wrong sign.", "The highest power factor is sought among the dopings of 10¹⁷ to 10²¹ per cm³ that give the coefficient the carriers' own sign, and leave the Fermi level within 0.5 eV of the gap.", "Doping only moves the Fermi level in the static crystal's bands, which is crude at 10²¹ per cm³. Phonon drag and polarons are left out, and whether the crystal can be so doped or so heated isn't calculated.", "The remaining notes are on the crystal's structure and ground state.", "r²SCAN+rVV10 puts Cu's and Ag's filled d levels too high, so such a compound's gap is typically 0.6 to 1.1 eV too narrow, and can close."], "caution": "Some of these results are doubtful; see the notes after them.", "values": {"net_doping_per_cm3": [1e+18, 1e+19, 1e+20, 1e+21], "seebeck_coefficient_microvolt_per_K": {"300 K": [381, 193, 60, null], "600 K": [466, 279, 112, null], "900 K": [188, 322, 154, null]}, "seebeck_coefficient_with_scattering_by_density_of_states_microvolt_per_K": {"300 K": [330, 149, 34, null], "600 K": [415, 227, 69, null], "900 K": [245, 269, 101, null]}, "seebeck_coefficient_by_axis_microvolt_per_K": {"best conducting": {"300 K": [382, 193, 60, null], "600 K": [467, 279, 112, null], "900 K": [208, 324, 154, null]}, "second": {"300 K": [382, 194, 60, null], "600 K": [467, 279, 112, null], "900 K": [236, 324, 153, null]}, "third": {"300 K": [380, 192, 59, null], "600 K": [459, 278, 111, null], "900 K": [78, 315, 153, null]}}, "conductivity_over_relaxation_time_1e18_per_ohm_m_s": {"300 K": [0.068, 0.67, 6.1, null], "600 K": [0.065, 0.64, 5.9, null], "900 K": [0.14, 0.61, 5.6, null]}, "conductivity_over_relaxation_time_by_axis_1e18_per_ohm_m_s": {"best conducting": {"300 K": [0.085, 0.84, 7.6, null], "600 K": [0.081, 0.8, 7.4, null], "900 K": [0.16, 0.76, 7.1, null]}, "second": {"300 K": [0.077, 0.77, 7.0, null], "600 K": [0.074, 0.73, 6.8, null], "900 K": [0.15, 0.7, 6.5, null]}, "third": {"300 K": [0.042, 0.41, 3.7, null], "600 K": [0.04, 0.39, 3.6, null], "900 K": [0.095, 0.37, 3.4, null]}}, "undoped_seebeck_coefficient_microvolt_per_K": {"300 K": 38, "600 K": -11, "900 K": -13}, "undoped_seebeck_coefficient_with_scattering_by_density_of_states_microvolt_per_K": {"300 K": 196, "600 K": 126, "900 K": 105}, "undoped_seebeck_coefficient_by_axis_microvolt_per_K": {"best conducting": {"300 K": 154, "600 K": 34, "900 K": 9}, "second": {"300 K": 161, "600 K": 71, "900 K": 52}, "third": {"300 K": -265, "600 K": -178, "900 K": -131}}, "undoped_conductivity_over_relaxation_time_1e18_per_ohm_m_s": {"300 K": 9.6e-06, "600 K": 0.0093, "900 K": 0.12}, "undoped_conductivity_over_relaxation_time_by_axis_1e18_per_ohm_m_s": {"best conducting": {"300 K": 1.1e-05, "600 K": 0.011, "900 K": 0.14}, "second": {"300 K": 9.8e-06, "600 K": 0.0096, "900 K": 0.12}, "third": {"300 K": 8.1e-06, "600 K": 0.0075, "900 K": 0.094}}, "undoped_carriers_of_each_sign_per_cm3": {"300 K": 73000000000000.0, "600 K": 7.4e+16, "900 K": 1e+18}, "fermi_level_below_the_valence_band_top_eV": {"300 K": [-0.05, 0.02, 0.17, null], "600 K": [-0.15, -0.03, 0.16, null], "900 K": [-0.25, -0.1, 0.13, null]}, "conductivity_mass_in_electron_masses": {"300 K": [0.41, 0.42, 0.46, null], "600 K": [0.44, 0.44, 0.48, null], "900 K": [0.47, 0.47, 0.5, null]}, "seebeck_mass_in_electron_masses": {"300 K": [0.42, 0.42, 0.44, null], "600 K": [0.43, 0.43, 0.44, null], "900 K": [0.44, 0.44, 0.45, null]}, "highest_power_factor_over_relaxation_time_1e10_W_per_m_K2_s": {"300 K": 2.7, "600 K": 7.5, "900 K": 13}, "doping_at_that_power_factor_per_cm3": {"300 K": 3e+19, "600 K": 7e+19, "900 K": 1e+20}, "seebeck_coefficient_at_that_power_factor_microvolt_per_K": {"300 K": 129, "600 K": 135, "900 K": 138}, "gap_of_these_bands_eV": 0.6}, "structure": {"cell": {"a": 6.412, "b": 6.456, "c": 6.472, "alpha": 112.32, "beta": 114.46, "gamma": 101.35}, "sites": [["Ag", "1a", 0, 0, 0], ["Ag", "1a", 0.3587, 0.3601, 0.9683], ["Ba", "1a", 0.1812, 0.6716, 0.4926], ["Ge", "1a", 0.6652, 0.178, 0.4909], ["Se", "1a", 0.0225, 0.5324, 0.8766], ["Se", "1a", 0.6435, 0.1465, 0.1062], ["Se", "1a", 0.7098, 0.8253, 0.4944], ["S", "1a", 0.3199, 0.1973, 0.4829]], "relaxed_in": "r²SCAN+rVV10", "starting_structure": "a calculated one from the Open Quantum Materials Database"}, "ground_state": {"method": "r²SCAN+rVV10", "program": "dft", "energy_above_hull_meV_per_atom": 3, "magnetic_order": "none"}, "notes_on_the_results": {"notes": ["The undoped crystal's own electrons and holes change the coefficient by 10 μV/K or more up to 10¹⁹ per cm³ at 900 K, and the second set's often at heavier doping and lower temperature too. Those values hang on the gap, and on giving electrons and holes the same relaxation time. r²SCAN usually makes a gap too narrow. HSE06 gives these bands a gap of 1.13 eV.", "The bands have a gap of 0.60 eV, against a gap of 0.60 eV without spin–orbit coupling.", "Within 0.3 eV of their top, the valence bands have maxima at the zone-boundary point k = (0.5, 0.5, −0.5) (one valley). Here k is in the reciprocal axes of the conventional cell. Valleys with a barrier of under 15 meV between them count as one.", "The undoped values hang on the gap, and the coefficient above all on the assumption that electrons and holes have the same relaxation time. At 600 and 900 K the two sets disagree even in its sign, so the bands alone don't settle it. At 300 and 600 K they hold only for a perfect crystal, since a real one's defects can outnumber so few carriers. At 300 K the coefficient can be tens of μV/K off, since the sums count no state over 18 kT from the Fermi level.", "A null Seebeck coefficient at one doping is where the Fermi level would lie over 0.5 eV beyond the gap, which wasn't calculated."]}, "run_times": {"this_property": ["r²SCAN single point (8 atoms, 4×4×4 k-mesh): 15 s on 4 vCPUs (AMD EPYC).", "r²SCAN single point (8 atoms, 6×6×6 k-mesh): 13 s on 16 vCPUs (AMD EPYC).", "r²SCAN single point with band energies (8 atoms, 5×5×5 k-mesh, bands at 373 k-points): 25 s on 16 vCPUs (AMD EPYC).", "r²SCAN single point with band energies (8 atoms, 5×5×5 k-mesh, bands at 38 k-points): 31 s on 4 vCPUs (AMD EPYC).", "r²SCAN+SOC single point with band energies, 3 runs (8 atoms, 5×5×5 k-mesh): from 77 s (bands at 112 k-points) to 2.9 min (bands at 140 k-points) on 16 vCPUs (Intel Xeon), summing to 6.0 min.", "BoltzTraP2, band interpolation and Boltzmann transport (8 atoms, 6 bands, 347 irreducible k-points): 6 s on 4 vCPUs (AMD EPYC).", "BoltzTraP2, band interpolation and search for valleys (8 atoms, 6 bands, 347 irreducible k-points): 4 s on 4 vCPUs (AMD EPYC).", "Together these used 1.8 vCPU-hours."]}}